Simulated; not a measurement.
{"formula": "Sr5CaAl2O8F2", "space_group": "Fmm2", "property": "point defect", "of": {"defect": "Al vacancy"}, "method": {"name": "r²SCAN supercell at one k-point, searched from several starting structures in PBEsol, corrected for its size, and set against HSE06's band edges", "program": "VASP 6.6.1, with our DFT code for the band edges and the permittivity, and pydefect 0.10.1 for the correction"}, "notes": ["Charges from +3 to −3 were calculated, in a supercell of 72 atoms whose images lie 9.5 Å apart. There, at one mean-value k-point, away from Γ, VASP relaxed 52 defect structures with PBEsol, and then, with r²SCAN, the best at each charge that the defect held. A relaxation stops, often at its first step in the second functional, once it is predicted to gain under 4 meV more in the first or 8 meV in the second, and that gain is counted. One that runs out of steps may have up to 50 meV left. The size correction (after Kumagai and Oba) uses a static permittivity of 16.1 to 17.1 by axis.", "At a charge of −1 or above, the vacancy's holes can bond the anions around it in many ways. So further starting structures brought those anions together, or moved one towards the empty site. The most promising new structures, if any, were also relaxed in r²SCAN, and count where it finds them clearly lower. A still lower one isn't ruled out.", "The remaining notes are on the crystal's structure and ground state.", "The gap in r²SCAN is typically 20 to 30% too narrow, by our tests."], "structure": {"cell": {"a": 9.514, "b": 11.077, "c": 9.41}, "sites": [["Sr", "4a", 0, 0, 0], ["Sr", "8b", 0.25, 0.25, 0.0903], ["Sr", "8d", 0.1678, 0, 0.3359], ["Ca", "4a", 0, 0, 0.6623], ["Al", "8c", 0, 0.2497, 0.3366], ["O", "8c", 0, 0.1471, 0.4831], ["O", "8c", 0, 0.1466, 0.1934], ["O", "16e", 0.1418, 0.1473, 0.8327], ["F", "8d", 0.2441, 0, 0.5872]], "relaxed_in": "r²SCAN", "starting_structure": "a calculated one from the Materials Project"}, "values": {"host_band_gap_eV": 5.99, "stable_charges": [3, 2, 1, 0, -1, -2, -3], "transition_levels": [{"charges": "+3/+2", "above_valence_band_eV": 0.49, "below_conduction_band_eV": 5.5}, {"charges": "+2/+1", "above_valence_band_eV": 1.1, "below_conduction_band_eV": 4.89}, {"charges": "+1/0", "above_valence_band_eV": 1.16, "below_conduction_band_eV": 4.84}, {"charges": "0/-1", "above_valence_band_eV": 1.48, "below_conduction_band_eV": 4.51}, {"charges": "-1/-2", "above_valence_band_eV": 1.94, "below_conduction_band_eV": 4.05}, {"charges": "-2/-3", "above_valence_band_eV": 2.22, "below_conduction_band_eV": 3.77}], "formation_energy_with_fermi_level_at_valence_band_top_eV": {"+3": 1.56, "+2": 2.06, "+1": 3.16, "0": 4.32, "-1": 5.8, "-2": 7.74, "-3": 9.96}, "formation_energy_with_fermi_level_in_mid_gap_eV": 0.97, "growth_for_these_energies": {"favours_the_defect": "most", "chemical_potentials_from_elements_at_0_K_eV": {"Al": -7.01}, "in_equilibrium_with": ["the phases into which the crystal would decompose, in its place", "O₂ gas at 1000 K and 1 bar", "solid SrF₂ from the Materials Project", "solid Sr₂Al₃O₆F (structure by analogy)", "solid Sr₃AlO₄F from the Materials Project"]}, "opposite_growth": {"chemical_potentials_from_elements_at_0_K_eV": {"Al": -0.36}, "in_equilibrium_with": ["the phases into which the crystal would decompose, in its place", "solid SrF₂ from the Materials Project", "solid Sr₂Al₃O₆F (structure by analogy)", "solid Sr₃AlO₄F from the Materials Project", "solid Sr₆Al₇O₁₆ (structure by analogy)"], "adds_to_formation_energy_eV": 6.64}, "unpaired_electrons": {"+3": 2, "+2": 1, "+1": 0, "0": 1, "-1": 0, "-2": 1, "-3": 0}, "capture_of_a_carrier": {"charge_before": -2, "captures": "electron", "zero_phonon_line_eV": 3.77, "relaxation_energy_eV": 1.37, "mean_phonon_energy_meV": 50, "huang_rhys_factor": 27.4, "classical_barrier_to_nonradiative_capture_eV": 1.06, "emission_peak_if_radiative_eV": 2.41, "emission_width_at_300_K_eV": 0.71}}, "ground_state": {"method": "r²SCAN", "program": "our DFT code", "energy_above_hull_meV_per_atom": 9, "magnetic_order": "none"}, "notes_on_the_results": {"notes": ["Aligned by the mean electrostatic potential, HSE06's valence-band top lies 0.77 eV below r²SCAN's, and its conduction-band bottom 0.08 eV above r²SCAN's, whose gap is 5.14 eV with the supercell's settings. Unless it is said below, a deep level stays put while those edges move, so its depth changes by that edge's shift.", "At a charge of −3, its 4 nearest O (at first 1.77 Å away) move about 0.25 Å outwards. At a charge of −2, with one unpaired electron and 92% of the atoms' spin on two O, its 4 nearest O (at first 1.77 Å away) move by 0.1 to 0.3 Å outwards. At a charge of −1, its 4 nearest O (at first 1.77 Å away) move by up to 0.3 Å outwards and 0.2 Å inwards, and two O have formed a bond of 1.51 Å. At a charge of 0, with one unpaired electron and 90% of the atoms' spin on two O, its 4 nearest O (at first 1.77 Å away) move by up to 0.2 Å outwards and 0.3 Å inwards, and two O have formed a bond of 1.50 Å. At a charge of +1, one O atom nearby moves 1.5 Å, into the empty site, and then has 2 O at 1.45 to 1.48 Å.", "These energies put the crystal 9 meV per atom above its competing phases of other formulas, which is within the functional's error, so it is taken as level with them, which narrows the chemical potentials' range or fixes them.", "At a charge of −2 the defect can capture an electron from the conduction-band bottom, which frees 3.77 eV. The atoms then move, by 3.3 amu^½ Å in mass-weighted distance, and give 1.37 eV to phonons, so the emission peaks at 2.41 eV. Of that relaxation, 0.42 eV is the correction for the cell's size, mostly for the ions' polarisation beyond it. The motion and its forces are only those within the cell. By the forces that set off that motion, the phonons' mean energy is 50 meV, and so the Huang–Rhys factor is 27. That makes the band 0.61 eV wide at half its height in the cold, and 0.71 eV at 300 K. The two states' parabolas cross 1.1 eV up, which is the classical barrier to capture without light. Any error in HSE06's gap passes into these energies. Stiff modes rule the phonons' mean energy, so the Huang–Rhys factor is a lower bound. In our tests in GaN, this method's emission peaks were 0.15 to 0.9 eV too low.", "F₂ and O₂ are taken as no richer than at 1000 K and 1 bar, and all else is at 0 K. With the Fermi level less than 2.67 eV below the conduction-band bottom its energy is below zero, so it would form until it had pushed the Fermi level back.", "The size correction reaches 1.6 eV, so the energy at a charge of −3 is less sure. The level (+3/+2) lies inside r²SCAN's own valence band, and would leave the gap if it moved with that edge to HSE06's. By this method, the last hole at a charge of +3 is bound hardly more deeply, if at all, than one that traps itself in the perfect crystal, which gains 0.77 eV with its self-interaction avoided. So it may belong or pass to the host, and that charge may not be stable. The charge +1 is stable by only 0.03 eV, which is within this method's error, so it may not be stable at all. Its structure at a charge of +3 and +2 isn't described here, and may differ by bonds that are broken or made. Only the nearest neighbours are listed, so longer bonds may be left out. HSE06 often makes so wide a gap too narrow, by a few tenths of an eV or, in the widest, by over 2 eV, so levels may lie further from one edge or both than is given, and one just inside the true gap may be missed. The edges' error also passes into the formation energies of charged states, and of those with a shallow or localised carrier."], "on_the_method": {"known_error": "This sort of defect wasn't checked systematically, but donors' levels deeper than 0.1 eV were 0.4 eV from measured ones on average, and anion vacancies' 0.6 eV; formation energies were 0.5 eV off for Schottky and Frenkel pairs, nearly all in halides, and a like calculation of neutral oxygen vacancies was 0.8 eV off."}}, "run_times": {"this_property": ["Our DFT code, r²SCAN single point (18 atoms, 36 k-points): 14 s on 4 vCPUs (Intel Xeon).", "Our DFT code, HSE06 single point with band energies (18 atoms, 3×3×3 k-mesh, bands at 2 k-points): 69 s on 16 vCPUs (Intel Xeon).", "Our DFT code, r²SCAN single point with band energies (18 atoms, 75 k-points, bands at 4 k-points): 16 s on 4 vCPUs (Intel Xeon).", "Our DFT code, r²SCAN DFPT Γ-point phonons, permittivity and Born charges with their ground state (18 atoms, 36 k-points, further k-points of its own for the field's response): 35 s on 16 vCPUs (AMD EPYC).", "pydefect, finite-size charge corrections, 59 runs: 2 to 3 s each on 4 vCPUs, summing to 2.3 min.", "Its runs, timed or not, include those on the perfect crystal, and any on an element, but not those behind its hull of competing phases."]}}